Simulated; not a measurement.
{"material": "amorphous Ti₀.₅Y₀.₅O₁.₂₇N₀.₃₂ on monolayer MoS₂", "family": "amorphous insulators on monolayer channels", "design": {"channel": "MoS2", "host": "Y", "guest": "Ti", "share": 0.5, "nitrogen": 0.2}, "what": "one periodic stack of amorphous Ti₀.₅Y₀.₅O₁.₂₇N₀.₃₂ and monolayer MoS₂, with two interfaces", "formula": "Mo12Ti22Y22H8N14O60S24", "method": "A stack is periodic, with one perfect trigonal prismatic sheet of 12 formula units between the two faces of a film of the insulator. The film was melted and quenched alone by the learned potential PET-MAD, with every mass set to 25 u, and four hydrogens on each face, which extra anions balance (two H₂O in an oxide). Restraints kept it within 21 Å, the anions apart, and each hydrogen on an anion near its face. That potential, with D3's dispersion, laid the sheet on the film and set the stack's height. Then r²SCAN+rVV10 relaxed its atoms for up to about eight steps at Γ, and r²SCAN at one other k-point lined up the sheet and the film's middle by the potentials at their atoms. The insulator's edges are medians over 6 cells of the glass alone, which PET-MAD quenched and r²SCAN relaxed. They are from PBE0 with 1/ε∞ of exact exchange, in one snapshot of PET-MAD's zero-point and 300 K vibrations. The sheet is cut from the 2H crystal, as r²SCAN+rVV10 relaxes that. Its edges are the free sheet's in HSE06, each moved as spin–orbit coupling moves r²SCAN's. The code is our DFT code, but for the crystal, the spin–orbit shifts and the glass's ε∞, which are VASP's.", "check_against_measurements": {"summary": "This method failed its check, against 20 barriers for holes by photoemission on MoS₂ and WS₂ of one or more layers. A change of insulator was 1.31 eV off (root mean square), where 0.5 was allowed and predicting no change gives 1.28. The values were 1.0 eV off, and the worst, one each of TiO₂ and ZnO, 2.5 eV. Three changes of channel on silica were 0.95 eV off, against 0.57. Six conduction edges by internal photoemission were from 0.4 eV too low to 1.4 eV too high. These figures are from before hydrogen was tethered to the anions in the melt. The channel's gap, which the barrier for electrons subtracts, is unchecked, as are the density, the permittivity and the bonds.", "properties": {}}, "caveats": ["The barriers rest on the dipoles of the film's faces, which the potential and the assumed amount of hydrogen set, and the standard errors leave that out. The potential feels no long-range field, and nothing keeps a film unpolarised. So a stack's barriers are for the film's middle, between faces whose own can differ by 2 eV. An insulator that is grown on a sheet may meet it quite differently, and its screening of the sheet's gap isn't included.", "A stack has a gap if r²SCAN gives it over 0.3 eV at its one k-point. The others are averaged in, and the mean is unsound if they are the majority.", "By our own rule, a cell is partly crystallised if its cations' strongest Bragg peak is over half a perfect crystal's. Glassy ones have 0.15 to 0.4 of it, and some lie between.", "The hybrid's gaps of these glasses can miss those of real films by about 2 eV either way. Silica's is 9.9 eV against a measured 8.9 (Afanas'ev and Stesmans, 2000).", "The quick quench leaves defects in some films, such as molecules of water, or silicon with under four anions."], "against_photoemission": "This very pair wasn't compared. In the check's TiO₂ on monolayer MoS₂, the barrier for holes is within 0.1 eV of one group's measured value. In the check's TiO₂ on multilayer MoS₂, the barrier for holes is 2.49 eV above one group's measured value. Those two groups' measurements conflict by about 2.5 eV, once the calculated change with thickness is allowed for. Nitrogen moves the valence edge, and this design may miss by another amount.", "this_stack": {"electron_barrier_ev": 1.942, "hole_barrier_ev": 0.211, "r2scan_gap_at_one_k_point_ev": 0.935}, "mean_of_all_stacks": {"electron_barrier_ev": 2.065, "hole_barrier_ev": 0.09, "percent_with_a_gap": 100.0}, "partly_crystallised": false, "strongest_bragg_peak_of_the_cations": 0.259, "closest_pair_across_without_hydrogen": {"atoms": "S–O", "angstrom": 2.76}, "hydrogens_on_no_anion": 0, "oxygens_with_two_or_more_hydrogens": 0, "quench_ps": 14.4, "structure_from_learned_potential": {"lattice_angstrom": [[11.0, 0.0, 0.0], [-5.5, 9.526, 0.0], [0.0, 0.0, 24.014]], "sites_fractional": [["Mo", 0.1638, 0.6546, 0.0647], ["S", 0.829, 0.3179, 0.0019], ["S", 0.8319, 0.3229, 0.1306], ["Mo", 0.3335, 0.9883, 0.066], ["S", 0.9975, 0.6553, 0.0004], ["S", 0.998, 0.6535, 0.1301], ["Mo", 0.1647, 0.1545, 0.065], ["S", 0.8321, 0.8223, 0.0007], ["S", 0.8287, 0.82, 0.1298], ["Mo", 0.331, 0.4893, 0.065], ["S", 0.9978, 0.1546, 0.0008], ["S", 0.9993, 0.1575, 0.13], ["Mo", 0.4984, 0.8211, 0.0656], ["S", 0.1634, 0.4879, 0.0001], ["S", 0.1643, 0.4902, 0.1297], ["Mo", 0.4989, 0.3204, 0.0643], ["S", 0.1653, 0.9865, 0.0018], ["S", 0.1671, 0.9891, 0.1302], ["Mo", 0.6634, 0.654, 0.0644], ["S", 0.3307, 0.3208, 0.0], ["S", 0.3335, 0.3221, 0.1286], ["Mo", 0.8311, 0.9883, 0.0658], ["S", 0.4976, 0.6558, 0.0001], ["S", 0.4979, 0.6543, 0.1301], ["Mo", 0.6646, 0.154, 0.0666], ["S", 0.3326, 0.8222, 0.0007], ["S", 0.3311, 0.8201, 0.1302], ["Mo", 0.8312, 0.4877, 0.0649], ["S", 0.4997, 0.1542, 0.0012], ["S", 0.499, 0.1566, 0.1307], ["Mo", 0.9973, 0.8199, 0.0661], ["S", 0.6647, 0.4874, 0.9993], ["S", 0.6625, 0.4865, 0.1282], ["Mo", 0.998, 0.3224, 0.0655], ["S", 0.6648, 0.9883, 0.0011], ["S", 0.6643, 0.9874, 0.1309], ["O", 0.7932, 0.0142, 0.3196], ["O", 0.0007, 0.8279, 0.3372], ["Y", 0.8157, 0.5961, 0.7365], ["O", 0.4704, 0.0367, 0.3449], ["N", 0.8329, 0.6475, 0.2453], ["Ti", 0.9586, 0.3295, 0.8222], ["Ti", 0.5374, 0.9218, 0.7016], ["O", 0.621, 0.3639, 0.7731], ["Ti", 0.4549, 0.5628, 0.5716], ["Ti", 0.1296, 0.94, 0.7381], ["Y", 0.226, 0.8948, 0.349], ["O", 0.6402, 0.0248, 0.4329], ["Y", 0.8284, 0.8279, 0.2858], ["O", 0.0052, 0.2145, 0.8625], ["Y", 0.7597, 0.2315, 0.4835], ["O", 0.6555, 0.2345, 0.5662], ["O", 0.5585, 0.7424, 0.408], ["Y", 0.4635, 0.0771, 0.6025], ["O", 0.7759, 0.0702, 0.5328], ["O", 0.9471, 0.2564, 0.4297], ["O", 0.3747, 0.1826, 0.2857], ["O", 0.1193, 0.8476, 0.4358], ["O", 0.5198, 0.5982, 0.6436], ["O", 0.7388, 0.4333, 0.6648], ["Y", 0.7305, 0.793, 0.6511], ["O", 0.3411, 0.7971, 0.4074], ["Ti", 0.9309, 0.16, 0.5771], ["O", 0.0015, 0.5605, 0.6083], ["N", 0.4874, 0.4064, 0.3716], ["Y", 0.2294, 0.5517, 0.2828], ["O", 0.9614, 0.2699, 0.7512], ["Y", 0.5848, 0.9205, 0.3503], ["O", 0.4425, 0.6805, 0.5082], ["Y", 0.1478, 0.6599, 0.7669], ["O", 0.1643, 0.4886, 0.8163], ["N", 0.1739, 0.5428, 0.6944], ["O", 0.803, 0.4878, 0.5318], ["O", 0.717, 0.9577, 0.7086], ["O", 0.5982, 0.2621, 0.4337], ["Ti", 0.3102, 0.4603, 0.7972], ["O", 0.0041, 0.4215, 0.2979], ["O", 0.6301, 0.5233, 0.4689], ["O", 0.757, 0.2105, 0.8161], ["Y", 0.9401, 0.5847, 0.3033], ["N", 0.2571, 0.3391, 0.4491], ["Y", 0.2318, 0.1977, 0.6079], ["Ti", 0.5824, 0.7449, 0.787], ["O", 0.2091, 0.7727, 0.5616], ["O", 0.9636, 0.748, 0.5449], ["O", 0.3265, 0.128, 0.3982], ["Y", 0.9693, 0.1138, 0.7044], ["N", 0.2875, 0.5609, 0.5969], ["Ti", 0.2895, 0.3455, 0.3757], ["N", 0.9035, 0.4445, 0.8789], ["N", 0.4654, 0.8344, 0.6341], ["O", 0.4761, 0.5859, 0.8292], ["O", 0.6637, 0.892, 0.8343], ["N", 0.5624, 0.7235, 0.2918], ["O", 0.0921, 0.2778, 0.6348], ["N", 0.7375, 0.6483, 0.3633], ["O", 0.8915, 0.572, 0.4216], ["Ti", 0.3416, 0.6398, 0.4315], ["Y", 0.9442, 0.2258, 0.3401], ["Ti", 0.5424, 0.6125, 0.3545], ["O", 0.1762, 0.8286, 0.6852], ["N", 0.3256, 0.5338, 0.3647], ["Y", 0.6572, 0.3059, 0.8549], ["O", 0.4022, 0.3867, 0.5573], ["Ti", 0.1005, 0.1264, 0.8381], ["Y", 0.0898, 0.9633, 0.5083], ["N", 0.2948, 0.0308, 0.7763], ["Ti", 0.0914, 0.3187, 0.4809], ["O", 0.4797, 0.9318, 0.5273], ["O", 0.343, 0.0993, 0.5182], ["O", 0.2506, 0.7987, 0.8502], ["Y", 0.4287, 0.0101, 0.4529], ["O", 0.9237, 0.4847, 0.7666], ["O", 0.2703, 0.419, 0.2348], ["Ti", 0.9252, 0.7566, 0.4085], ["O", 0.1601, 0.0315, 0.8808], ["Ti", 0.6839, 0.4797, 0.3995], ["N", 0.069, 0.1649, 0.5287], ["Ti", 0.0681, 0.7849, 0.6216], ["Ti", 0.3646, 0.6127, 0.6803], ["Ti", 0.8001, 0.3967, 0.6022], ["O", 0.0178, 0.7675, 0.7731], ["Y", 0.2158, 0.2123, 0.2437], ["Ti", 0.2962, 0.9937, 0.8511], ["Ti", 0.0939, 0.4548, 0.6309], ["O", 0.3568, 0.4506, 0.7251], ["O", 0.6926, 0.3676, 0.3283], ["O", 0.8725, 0.2909, 0.6388], ["Y", 0.6622, 0.8715, 0.4886], ["O", 0.1729, 0.7194, 0.2969], ["O", 0.1665, 0.1053, 0.6951], ["O", 0.0125, 0.0041, 0.2397], ["O", 0.2698, 0.2794, 0.8125], ["O", 0.9035, 0.746, 0.6602], ["O", 0.1387, 0.2284, 0.3281], ["O", 0.5511, 0.0944, 0.6954], ["O", 0.8909, 0.0076, 0.6215], ["O", 0.6727, 0.7105, 0.5582], ["O", 0.145, 0.9663, 0.5974], ["O", 0.4632, 0.1171, 0.8759], ["O", 0.0099, 0.0146, 0.78], ["O", 0.9737, 0.3548, 0.5355], ["Ti", 0.3663, 0.7624, 0.5668], ["Y", 0.436, 0.3067, 0.4776], ["Y", 0.7637, 0.2772, 0.724], ["O", 0.4199, 0.2222, 0.6445], ["O", 0.1724, 0.536, 0.4663], ["Ti", 0.7775, 0.6562, 0.5161], ["Y", 0.0319, 0.594, 0.5121], ["N", 0.8497, 0.8158, 0.4652], ["N", 0.4335, 0.7482, 0.7449], ["O", 0.6936, 0.7059, 0.7422], ["Y", 0.406, 0.2521, 0.7316], ["Ti", 0.4734, 0.2114, 0.3475], ["H", 0.0188, 0.951, 0.2088], ["H", 0.6767, 0.4106, 0.2954], ["H", 0.7882, 0.5994, 0.2089], ["H", 0.5418, 0.6916, 0.2512], ["H", 0.9509, 0.5488, 0.8697], ["H", 0.706, 0.9928, 0.8304], ["H", 0.2946, 0.7653, 0.8759], ["H", 0.9358, 0.44, 0.9181]]}, "structure_after_r2scan": {"lattice_angstrom": [[11.0, 0.0, 0.0], [-5.5, 9.526, 0.0], [0.0, 0.0, 24.014]], "sites_fractional": [["Mo", 0.219, 0.6519, 0.06], ["S", 0.885, 0.3145, 0.9977], ["S", 0.8883, 0.3194, 0.1272], ["Mo", 0.3873, 0.9847, 0.0622], ["S", 0.0511, 0.6514, 0.9958], ["S", 0.0524, 0.6508, 0.1264], ["Mo", 0.2196, 0.1508, 0.0613], ["S", 0.8858, 0.8181, 0.9961], ["S", 0.8845, 0.8162, 0.1264], ["Mo", 0.3852, 0.4847, 0.0611], ["S", 0.0533, 0.1513, 0.9965], ["S", 0.0541, 0.1541, 0.1262], ["Mo", 0.5531, 0.8174, 0.0617], ["S", 0.2196, 0.485, 0.9949], ["S", 0.2197, 0.4882, 0.125], ["Mo", 0.5521, 0.3162, 0.0618], ["S", 0.2209, 0.9837, 0.9973], ["S", 0.2191, 0.984, 0.127], ["Mo", 0.7189, 0.6508, 0.0612], ["S", 0.3857, 0.3168, 0.9962], ["S", 0.3854, 0.3182, 0.1266], ["Mo", 0.8865, 0.9841, 0.0616], ["S", 0.5525, 0.6514, 0.9962], ["S", 0.5519, 0.6499, 0.1266], ["Mo", 0.7198, 0.1503, 0.0632], ["S", 0.3881, 0.8198, 0.9961], ["S", 0.3852, 0.8161, 0.1265], ["Mo", 0.886, 0.484, 0.0613], ["S", 0.5554, 0.151, 0.9975], ["S", 0.5528, 0.1508, 0.1279], ["Mo", 0.0517, 0.8174, 0.0616], ["S", 0.7177, 0.4828, 0.9964], ["S", 0.719, 0.4833, 0.1258], ["Mo", 0.0545, 0.3198, 0.0611], ["S", 0.7199, 0.9848, 0.9971], ["S", 0.7197, 0.9824, 0.1275], ["O", 0.7843, 0.0112, 0.3203], ["O", 0.9914, 0.8246, 0.3389], ["Y", 0.7941, 0.5972, 0.7375], ["O", 0.4602, 0.0368, 0.3415], ["N", 0.8229, 0.6467, 0.2454], ["Ti", 0.9368, 0.3315, 0.8214], ["Ti", 0.5225, 0.9227, 0.702], ["O", 0.6001, 0.3639, 0.7728], ["Ti", 0.4405, 0.5623, 0.5728], ["Ti", 0.1086, 0.9421, 0.741], ["Y", 0.2156, 0.8881, 0.3522], ["O", 0.6311, 0.0299, 0.4325], ["Y", 0.8205, 0.8283, 0.2885], ["O", 0.9814, 0.216, 0.8628], ["Y", 0.7503, 0.2398, 0.4847], ["O", 0.6361, 0.2399, 0.5654], ["O", 0.5471, 0.744, 0.4093], ["Y", 0.4442, 0.0822, 0.6022], ["O", 0.7608, 0.0762, 0.5335], ["O", 0.9358, 0.2589, 0.4315], ["O", 0.3718, 0.196, 0.2839], ["O", 0.1046, 0.8394, 0.4393], ["O", 0.5032, 0.5927, 0.6445], ["O", 0.7222, 0.4368, 0.6649], ["Y", 0.7098, 0.7952, 0.6524], ["O", 0.335, 0.803, 0.4087], ["Ti", 0.914, 0.1622, 0.5788], ["O", 0.986, 0.5635, 0.6104], ["N", 0.4746, 0.4067, 0.3734], ["Y", 0.2116, 0.5438, 0.2846], ["O", 0.9404, 0.2733, 0.7505], ["Y", 0.5728, 0.9201, 0.3506], ["O", 0.4294, 0.6828, 0.5092], ["Y", 0.1274, 0.6641, 0.7675], ["O", 0.1403, 0.491, 0.817], ["N", 0.1602, 0.547, 0.6952], ["O", 0.7952, 0.4918, 0.5307], ["O", 0.702, 0.9623, 0.7108], ["O", 0.5859, 0.2647, 0.4339], ["Ti", 0.2884, 0.4643, 0.7987], ["O", 0.9872, 0.4166, 0.2998], ["O", 0.6185, 0.5246, 0.4706], ["O", 0.7332, 0.207, 0.8139], ["Y", 0.9252, 0.58, 0.3059], ["N", 0.2427, 0.3387, 0.4489], ["Y", 0.2127, 0.2008, 0.6097], ["Ti", 0.5626, 0.7462, 0.7897], ["O", 0.1989, 0.7776, 0.5667], ["O", 0.951, 0.7514, 0.548], ["O", 0.3149, 0.1206, 0.3971], ["Y", 0.9498, 0.1146, 0.7062], ["N", 0.2712, 0.5598, 0.597], ["Ti", 0.2786, 0.3506, 0.3756], ["N", 0.8709, 0.4408, 0.8782], ["N", 0.4602, 0.8281, 0.6348], ["O", 0.4528, 0.5881, 0.8324], ["O", 0.644, 0.8973, 0.8357], ["N", 0.5555, 0.7242, 0.2927], ["O", 0.0724, 0.2793, 0.6368], ["N", 0.7261, 0.6489, 0.3651], ["O", 0.8797, 0.5683, 0.4195], ["Ti", 0.3305, 0.6419, 0.4328], ["Y", 0.9293, 0.2226, 0.3428], ["Ti", 0.5339, 0.6145, 0.356], ["O", 0.158, 0.8305, 0.6889], ["N", 0.3147, 0.5371, 0.3652], ["Y", 0.6294, 0.297, 0.8532], ["O", 0.3846, 0.3856, 0.5576], ["Ti", 0.0782, 0.1285, 0.8396], ["Y", 0.0779, 0.9641, 0.5098], ["N", 0.2718, 0.0375, 0.7809], ["Ti", 0.0796, 0.3208, 0.4826], ["O", 0.4676, 0.9338, 0.5286], ["O", 0.3288, 0.0998, 0.5181], ["O", 0.2272, 0.8008, 0.8523], ["Y", 0.4211, 0.0151, 0.4539], ["O", 0.9031, 0.4862, 0.7662], ["O", 0.2563, 0.4179, 0.2317], ["Ti", 0.9133, 0.7534, 0.4096], ["O", 0.1326, 0.033, 0.885], ["Ti", 0.6712, 0.478, 0.4019], ["N", 0.0535, 0.1658, 0.5303], ["Ti", 0.0523, 0.7884, 0.6242], ["Ti", 0.3501, 0.6141, 0.6815], ["Ti", 0.7845, 0.4003, 0.6023], ["O", 0.9958, 0.7692, 0.7757], ["Y", 0.2061, 0.2128, 0.244], ["Ti", 0.2688, 0.9952, 0.8553], ["Ti", 0.0799, 0.4588, 0.6317], ["O", 0.3396, 0.453, 0.7273], ["O", 0.6804, 0.369, 0.3286], ["O", 0.8519, 0.2909, 0.6378], ["Y", 0.6487, 0.876, 0.4901], ["O", 0.159, 0.7121, 0.2988], ["O", 0.1477, 0.107, 0.6971], ["O", 0.0135, 0.9937, 0.2396], ["O", 0.2466, 0.2834, 0.8144], ["O", 0.8875, 0.7531, 0.6626], ["O", 0.1279, 0.2361, 0.3263], ["O", 0.5305, 0.0918, 0.6939], ["O", 0.8723, 0.0096, 0.6229], ["O", 0.6587, 0.7139, 0.5596], ["O", 0.1343, 0.9711, 0.5993], ["O", 0.4343, 0.1194, 0.8817], ["O", 0.9885, 0.0161, 0.7815], ["O", 0.9633, 0.3602, 0.5365], ["Ti", 0.3553, 0.7648, 0.568], ["Y", 0.4219, 0.3086, 0.4786], ["Y", 0.7423, 0.2779, 0.723], ["O", 0.4015, 0.226, 0.6463], ["O", 0.1611, 0.5412, 0.4668], ["Ti", 0.7651, 0.6603, 0.5179], ["Y", 0.0233, 0.6007, 0.5141], ["N", 0.8381, 0.8162, 0.4662], ["N", 0.4171, 0.749, 0.7461], ["O", 0.6718, 0.7071, 0.7438], ["Y", 0.3829, 0.2562, 0.733], ["Ti", 0.4623, 0.2102, 0.3467], ["H", 0.0267, 0.9281, 0.2173], ["H", 0.66, 0.41, 0.2964], ["H", 0.7593, 0.5913, 0.2132], ["H", 0.5305, 0.6928, 0.2522], ["H", 0.914, 0.5435, 0.8672], ["H", 0.6897, 0.9978, 0.8297], ["H", 0.2837, 0.7733, 0.8737], ["H", 0.9085, 0.4426, 0.9171]]}, "definitions": "The barrier for holes is the channel's valence edge less the insulator's, and that for electrons is the insulator's conduction edge less the channel's. By our own rule, the glass's valence edge passes over one filled level for every 20 anions, which in oxides usually puts it 0.2 to 0.7 eV under the highest, and with nitrogen can put it further. Its conduction edge passes over up to as many empty levels that are spread over fewer than ten atoms.", "run_times": ["r²SCAN and HSE06 on the channel in our DFT code, 2 runs (3 to 12 atoms): 8 to 30 s each on 16 vCPUs (AMD EPYC, Intel Xeon).", "melt, quench and vibrations of the glass with PET-MAD, 6 runs (104 atoms): 1,486 to 3,245 s each on 4 vCPUs (AMD EPYC).", "r²SCAN relaxation of the glass in our DFT code, 6 runs (104 atoms): 222 to 560 s each on 16 vCPUs (AMD EPYC).", "levels of the glass in our DFT code, once with HSE06 and twice with dielectric-dependent PBE0, 6 runs (104 atoms): 264 to 636 s each on 16 vCPUs (AMD EPYC, Intel Xeon).", "melt and quench of the film with PET-MAD, 16 runs (126 atoms): 1,068 to 2,293 s each on 4 vCPUs (AMD EPYC, Intel Xeon).", "relaxation of the sheet on the film with PET-MAD and D3, 16 runs (162 atoms): 354 to 714 s each on 4 vCPUs (AMD EPYC, Intel Xeon).", "r²SCAN+rVV10 relaxation of the stack in our DFT code, 16 runs (162 atoms): 73 to 143 s each on 16 vCPUs (AMD EPYC, Intel Xeon)."]}